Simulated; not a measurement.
{"material": "amorphous SiO₂/largely crystalline HfO₂ with an oxide layer of 75% Th and 25% Ge", "family": "dipole layers between amorphous silica and largely crystalline hafnia", "design": {"dopant": "Ge", "codopant": "Th", "share": 75}, "added_cations_1e14_per_cm2": {"Ge": 1.81, "Th": 5.44}, "method": "Learned potentials made this structure. NEP89 quenched the two films, and PET-MAD relaxed them, and then, with every mass set to 25 u, melted the middle of the stack at 5000 K, held it at 3200 K for 4.5 ps, cooled it to 1400 K in 9 ps and then to 100 K, and relaxed it. r²SCAN at 500 eV (PAW, Γ point, dipole correction) then relaxed it for up to 12 steps, towards 0.12 eV/Å. Atoms tagged 0 stayed where the potentials put them, and those tagged 2 moved as one body. The undoped stacks' and crystalline oxides' values were calculated beforehand in the DFT code, with the same PAW files. A threshold shift is the vacuum step of a blank, which is the same stack with a layer of HfO₂, less this stack's.", "check_against_measurements": "This method missed its check: for six elements, differences between mean shifts were 0.32 V off, where 0.25 was allowed and predicting no change gives 0.44. That supports a large change's direction, and not its size. The other quantities are unchecked. No measured shift was compared for Ge. No measured shift was compared for Th.", "limits": "There is no silicon channel, gate metal or fixed charge, and the layer was put at the interface by hand. The potentials have no explicit long-range electrostatics. PET-MAD's energies favour large dipoles more than r²SCAN's do, so it probably exaggerates differences between layers. The slab's free faces can set its gap. The melt's height is fixed by an assumed volume for each oxide, which the added thickness mostly repeats.", "note": "This is one small glass. Its step scatters from glass to glass by 0.6 to 1.2 V, depending on the layer, so only the mean of many is a prediction. A state's shares are as the DFT code divides it among the atoms, and another division would give other shares.", "zero_of_the_shifts": "The blank only adds HfO₂ to HfO₂, which should shift nothing, yet its vacuum step lies 0.26 ± 0.05 V from that of the stack with no layer, for an unknown cause. So the zero of these shifts is unsure by about that much, and those from the blank were mostly more negative than the measured ones.", "threshold_shift_of_all_cells_V": {"mean": -0.305, "standard_error": 0.062, "cells": 126, "mean_from_the_stack_with_no_layer": -0.036}, "r2SCAN": {"vacuum_step_hafnia_less_silica_eV": 0.377, "slab_gap_eV": 2.528, "highest_filled_state_shares": {"O": 0.95, "Si": 0.0, "Hf": 0.05, "Ge": 0.0, "Th": 0.0}, "lowest_empty_state_shares": {"O": 0.54, "Si": 0.06, "Hf": 0.08, "Ge": 0.28, "Th": 0.05}, "threshold_shift_V": -1.969, "largest_force_left_eV_per_angstrom": 1.918, "dopants": {"Ge": {"effective_coordination_number": 3.95, "oxygen_bond_angstrom": 1.773, "share_of_its_oxygens_on_Si": 0.12, "share_of_its_oxygens_on_Hf": 0.75}, "Th": {"effective_coordination_number": 5.79, "oxygen_bond_angstrom": 2.344, "share_of_its_oxygens_on_Si": 0.28, "share_of_its_oxygens_on_Hf": 0.76}}, "Si_O_Si_bridges": 43, "oxygens_on_one_Si": 10, "O_O_bonds": 0}, "structure_from_the_learned_potentials": {"cell_angstrom": [10.5, 10.5, 30.0], "elements": "O O O Si O Si O Si O O O Si Si O Si O Si O O Si O O O Si Si O O O Si Si O Si O Si O Si O Si O Si O O Si O Si O O O O Si O O O O O O O O O O Si O Si O Si O O O O O Si O O O O O Hf O Hf Hf Hf Hf O O O O Hf O O Hf O O Hf O O Hf O O Hf O O O Hf O O O O Hf O Hf Hf O O O Hf O Hf O Hf O Hf O O Hf O O O O O O O O O O Hf Hf O Hf O Hf O O Hf O O O O O O Ge O O Th Th O O Th O O Th O Th O O Ge O Th O", "tags": "000101100101110000010110110111000110101010011011010010101100001101010001111121112211212122222212221121112121221222111212111222212112112122122112111111111111111111111111", "positions_angstrom": [[5.747, 2.725, 7.816], [1.735, 3.892, 5.848], [0.318, 4.396, 7.994], [6.47, 2.834, 9.323], [6.294, 5.914, 7.677], [4.394, 2.303, 11.635], [2.119, 4.67, 10.149], [0.259, 4.372, 6.367], [9.318, 0.576, 5.586], [3.447, 0.998, 11.756], [5.131, 6.697, 5.581], [10.075, 8.903, 11.82], [0.641, 4.911, 9.503], [2.168, 5.837, 12.585], [8.843, 1.992, 6.246], [10.344, 5.91, 5.964], [7.461, 5.685, 8.778], [9.013, 8.357, 6.226], [1.593, 8.544, 7.95], [4.936, 7.639, 11.583], [6.5, 4.325, 5.626], [5.202, 8.585, 10.263], [9.246, 10.131, 12.391], [5.953, 2.95, 6.227], [1.206, 8.072, 9.459], [4.194, 8.521, 12.711], [3.918, 0.04, 8.813], [9.961, 4.072, 10.302], [8.844, 4.183, 13.316], [4.021, 8.9, 9.198], [9.634, 3.344, 5.756], [9.035, 6.769, 6.428], [1.346, 0.962, 8.618], [3.042, 5.119, 11.463], [10.463, 10.398, 15.731], [6.416, 5.857, 6.047], [0.102, 8.95, 10.256], [2.049, 9.017, 6.468], [7.651, 2.091, 10.202], [10.226, 0.905, 8.649], [7.384, 6.464, 10.185], [4.352, 7.884, 7.919], [3.193, 3.701, 6.576], [0.625, 6.558, 9.504], [7.774, 6.65, 11.757], [0.735, 9.336, 5.61], [2.702, 8.38, 10.067], [5.619, 2.171, 12.7], [9.304, 1.963, 7.815], [5.655, 1.436, 14.131], [8.743, 6.346, 8.001], [9.842, 10.011, 7.923], [7.438, 8.67, 16.086], [4.4, 3.028, 5.663], [9.142, 7.516, 11.987], [3.531, 5.275, 7.057], [5.136, 2.641, 10.203], [4.294, 6.187, 11.156], [7.236, 1.981, 5.911], [2.794, 10.474, 6.575], [9.833, 9.723, 6.322], [7.792, 6.409, 5.473], [9.15, 2.653, 10.677], [9.14, 2.82, 12.316], [3.943, 6.858, 6.683], [10.009, 1.364, 10.19], [7.516, 4.09, 9.096], [7.873, 5.193, 12.452], [2.828, 7.73, 5.87], [3.059, 2.506, 7.698], [2.815, 0.906, 7.928], [7.526, 5.61, 16.575], [2.09, 8.114, 20.885], [2.524, 2.579, 16.142], [9.292, 8.19, 20.843], [10.126, 5.026, 13.746], [0.42, 5.573, 24.097], [2.94, 0.291, 16.731], [0.465, 9.156, 19.948], [8.709, 7.236, 17.039], [2.171, 8.237, 22.992], [7.419, 5.574, 24.097], [6.922, 0.399, 14.193], [7.065, 7.145, 18.712], [7.42, 6.826, 22.513], [8.324, 1.294, 16.438], [9.169, 8.237, 22.995], [2.03, 4.804, 18.882], [7.418, 4.102, 22.709], [5.666, 2.986, 22.999], [0.418, 9.352, 22.709], [9.168, 4.426, 24.524], [7.421, 0.321, 24.103], [7.417, 1.575, 22.521], [9.873, 7.47, 15.499], [0.419, 0.32, 24.103], [5.674, 9.674, 24.524], [2.169, 4.424, 24.527], [2.652, 10.155, 13.201], [2.276, 2.811, 20.838], [7.422, 9.354, 22.706], [0.875, 7.56, 18.513], [7.395, 1.893, 20.264], [4.776, 7.428, 15.998], [5.664, 1.618, 24.475], [2.551, 8.79, 14.789], [2.168, 6.866, 24.465], [0.33, 1.848, 20.302], [5.669, 6.869, 24.467], [3.918, 5.573, 24.095], [1.034, 1.121, 16.865], [3.916, 4.1, 22.707], [9.167, 9.672, 24.527], [9.171, 1.616, 24.475], [4.28, 1.832, 16.878], [1.712, 0.261, 20.625], [7.564, 8.582, 20.009], [2.167, 1.614, 24.478], [7.453, 10.32, 17.34], [5.667, 4.428, 24.521], [3.604, 0.726, 20.525], [0.07, 2.599, 15.55], [4.573, 3.846, 17.742], [2.167, 2.983, 23.002], [0.419, 6.825, 22.512], [3.92, 6.826, 22.512], [2.172, 9.671, 24.522], [1.468, 1.117, 13.841], [9.172, 6.867, 24.469], [8.774, 8.931, 18.281], [9.929, 5.485, 17.644], [0.419, 1.573, 22.52], [9.658, 0.278, 20.21], [3.799, 7.263, 18.379], [9.167, 2.985, 23.001], [3.635, 3.86, 19.59], [3.916, 1.574, 22.52], [5.672, 8.237, 22.993], [5.58, 2.58, 20.806], [3.921, 0.321, 24.102], [3.924, 9.353, 22.709], [5.773, 8.2, 20.925], [3.953, 7.561, 20.34], [0.419, 4.1, 22.71], [3.632, 3.704, 11.977], [7.474, 2.838, 18.552], [5.468, 2.445, 15.362], [0.97, 8.787, 12.682], [6.431, 7.427, 12.355], [1.121, 5.913, 17.923], [6.998, 0.033, 19.426], [8.215, 3.363, 14.554], [5.63, 8.879, 14.7], [8.788, 3.52, 16.887], [5.556, 0.048, 16.801], [0.153, 2.295, 18.309], [2.634, 8.637, 17.076], [4.633, 5.536, 19.959], [1.88, 6.312, 16.362], [5.492, 5.905, 17.618], [3.993, 9.55, 19.646], [0.993, 6.805, 14.211], [1.049, 10.041, 18.22], [3.748, 1.819, 18.897], [1.702, 2.982, 14.506], [4.385, 0.333, 14.215], [9.322, 0.959, 14.235], [9.131, 2.839, 20.872]]}, "structure_after_r2SCAN": {"cell_angstrom": [10.5, 10.5, 30.0], "elements": "O O O Si O Si O Si O O O Si Si O Si O Si O O Si O O O Si Si O O O Si Si O Si O Si O Si O Si O Si O O Si O Si O O O O Si O O O O O O O O O O Si O Si O Si O O O O O Si O O O O O Hf O Hf Hf Hf Hf O O O O Hf O O Hf O O Hf O O Hf O O Hf O O O Hf O O O O Hf O Hf Hf O O O Hf O Hf O Hf O Hf O O Hf O O O O O O O O O O Hf Hf O Hf O Hf O O Hf O O O O O O Ge O O Th Th O O Th O O Th O Th O O Ge O Th O", "tags": "000101100101110000010110110111000110101010011011010010101100001101010001111121112211212122222212221121112121221222111212111222212112112122122112111111111111111111111111", "positions_angstrom": [[5.747, 2.725, 7.816], [1.735, 3.892, 5.848], [0.318, 4.396, 7.994], [6.417, 2.871, 9.32], [6.294, 5.914, 7.677], [4.293, 2.461, 11.665], [2.069, 4.731, 10.194], [0.259, 4.372, 6.367], [9.318, 0.576, 5.586], [3.404, 1.1, 11.701], [5.131, 6.697, 5.581], [9.963, 8.979, 11.64], [0.6, 4.91, 9.51], [1.963, 6.01, 12.584], [8.843, 1.992, 6.246], [10.344, 5.91, 5.964], [7.461, 5.685, 8.778], [9.013, 8.357, 6.226], [1.593, 8.544, 7.95], [4.934, 7.691, 11.608], [6.5, 4.325, 5.626], [5.198, 8.566, 10.245], [8.874, 10.081, 12.032], [5.953, 2.95, 6.227], [1.197, 8.057, 9.433], [4.183, 8.665, 12.658], [3.918, 0.04, 8.813], [9.921, 4.044, 10.3], [8.906, 3.982, 13.322], [4.008, 8.896, 9.195], [9.634, 3.344, 5.756], [9.035, 6.769, 6.428], [1.346, 0.962, 8.618], [2.91, 5.238, 11.542], [10.241, 9.976, 15.105], [6.416, 5.857, 6.047], [0.05, 8.961, 10.126], [2.049, 9.017, 6.468], [7.586, 2.003, 10.076], [10.226, 0.905, 8.649], [7.456, 6.366, 10.243], [4.352, 7.884, 7.919], [3.193, 3.701, 6.576], [0.576, 6.56, 9.487], [7.838, 6.642, 11.802], [0.735, 9.336, 5.61], [2.68, 8.376, 10.064], [5.468, 2.327, 12.788], [9.304, 1.963, 7.815], [5.426, 1.514, 14.17], [8.743, 6.346, 8.001], [9.842, 10.011, 7.923], [6.996, 8.519, 16.038], [4.4, 3.028, 5.663], [9.229, 7.503, 11.969], [3.531, 5.275, 7.057], [5.106, 2.84, 10.268], [4.209, 6.254, 11.268], [7.236, 1.981, 5.911], [2.794, 10.474, 6.575], [9.833, 9.723, 6.322], [7.792, 6.409, 5.473], [9.061, 2.628, 10.576], [8.88, 2.706, 12.207], [3.943, 6.858, 6.683], [9.991, 1.359, 10.18], [7.516, 4.09, 9.096], [8.22, 5.313, 12.667], [2.828, 7.73, 5.87], [3.059, 2.506, 7.698], [2.815, 0.906, 7.928], [7.056, 5.256, 16.537], [1.39, 7.805, 20.636], [2.363, 3.0, 15.559], [8.647, 7.856, 20.665], [10.57, 4.196, 13.72], [-0.264, 5.228, 23.87], [2.202, 0.374, 16.456], [-0.28, 8.799, 19.692], [8.236, 6.965, 16.852], [1.487, 7.892, 22.766], [6.735, 5.228, 23.87], [6.551, 0.342, 14.149], [6.499, 6.807, 18.51], [6.737, 6.48, 22.287], [8.389, 0.784, 16.368], [8.485, 7.891, 22.769], [1.57, 4.496, 18.582], [6.734, 3.756, 22.483], [4.983, 2.641, 22.772], [-0.265, 9.007, 22.483], [8.484, 4.08, 24.298], [6.737, -0.024, 23.876], [6.733, 1.23, 22.295], [9.289, 7.068, 15.155], [-0.264, -0.025, 23.877], [4.99, 9.329, 24.298], [1.486, 4.078, 24.3], [2.47, 10.351, 13.078], [1.668, 2.439, 20.591], [6.738, 9.009, 22.479], [0.197, 7.239, 18.265], [6.773, 1.422, 20.132], [4.298, 7.301, 16.041], [4.98, 1.272, 24.249], [2.429, 8.841, 14.634], [1.484, 6.52, 24.238], [-0.338, 1.569, 20.095], [4.985, 6.523, 24.24], [3.234, 5.228, 23.868], [0.226, 0.644, 16.693], [3.232, 3.755, 22.48], [8.483, 9.327, 24.301], [8.487, 1.27, 24.249], [3.72, 1.755, 16.589], [1.01, -0.059, 20.296], [6.863, 8.132, 19.903], [1.483, 1.268, 24.251], [7.039, 10.218, 17.418], [4.983, 4.082, 24.294], [2.889, 0.424, 20.267], [-0.283, 2.268, 15.421], [4.143, 3.528, 17.643], [1.483, 2.638, 22.775], [-0.265, 6.48, 22.285], [3.236, 6.481, 22.285], [1.488, 9.326, 24.296], [1.136, 1.358, 13.438], [8.488, 6.521, 24.242], [8.241, 8.628, 18.211], [9.508, 5.114, 17.314], [-0.265, 1.228, 22.293], [8.954, 0.033, 19.921], [3.06, 6.83, 18.223], [8.483, 2.64, 22.774], [3.113, 3.508, 19.446], [3.232, 1.229, 22.293], [4.988, 7.892, 22.766], [4.967, 2.277, 20.537], [3.238, -0.025, 23.876], [3.24, 9.008, 22.482], [5.01, 7.859, 20.698], [3.246, 7.129, 20.177], [-0.265, 3.755, 22.483], [3.464, 3.805, 12.077], [7.044, 1.835, 18.199], [5.424, 2.394, 15.513], [0.831, 9.054, 12.538], [6.445, 7.383, 12.308], [0.673, 5.655, 17.654], [6.316, -0.45, 19.435], [8.07, 3.307, 14.496], [5.145, 8.908, 14.84], [8.321, 3.184, 16.787], [5.068, -0.11, 16.727], [-0.438, 2.04, 18.128], [2.346, 8.587, 17.137], [4.084, 5.209, 19.784], [1.409, 6.268, 16.116], [4.921, 5.648, 17.439], [3.246, 9.227, 19.27], [0.748, 7.117, 14.141], [0.36, 9.635, 17.919], [3.165, 1.502, 18.63], [1.075, 2.812, 14.383], [3.997, 0.638, 14.315], [8.871, 0.65, 13.992], [8.421, 2.539, 20.62]]}, "run_times": ["melt and quench of 2 cells with the learned potential PET-MAD, 64 runs (168 atoms): 3,576 to 6,918 s each on 4 vCPUs (AMD EPYC, Intel Xeon).", "r²SCAN relaxation, 127 runs (168 atoms): 183 to 1,219 s each on 16 vCPUs (AMD EPYC, Intel Xeon).", "HSE06 single point, 4 runs (168 atoms): 518 to 1,259 s each on 16 vCPUs (AMD EPYC, Intel Xeon)."]}